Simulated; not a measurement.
{"formula": "Cs3KAu4", "space_group": "Pmmm", "property": "band gap", "method": {"name": "HSE06, without phonons or spin–orbit coupling, but for the values that name the coupling", "program": "dft", "known_error": "In our tests on 27 semiconductors to which it gave under 1 eV, HSE06 missed the measured gap by 0.2 eV on average."}, "notes": ["The change that spin–orbit coupling makes to the gap is from HSE06 made self-consistent with it.", "Coordinates of k are in the reciprocal axes of the conventional cell."], "structure": {"cell": {"a": 4.192, "b": 5.953, "c": 11.85}, "sites": [["Cs", "1a", 0, 0, 0], ["Cs", "2r", 0, 0.5, 0.2534], ["K", "1c", 0, 0, 0.5], ["Au", "1f", 0.5, 0.5, 0], ["Au", "1h", 0.5, 0.5, 0.5], ["Au", "2s", 0.5, 0, 0.2674]], "relaxed_in": "r²SCAN", "starting_structure": "a calculated one from the Alexandria database"}, "values": {"band_gap_eV": 0.63, "gap_type": "indirect", "valence_top_at": "zone-boundary point k = (0.5, 0, 0)", "conduction_bottom_at": "zone-boundary point k = (0, 0.5, 0)", "least_direct_gap_eV": 0.81, "least_direct_gap_at": "zone-boundary point k = (0.5, 0, 0)", "band_gap_with_spin_orbit_eV": 0.6, "least_direct_gap_with_spin_orbit_eV": 0.78}, "ground_state": {"method": "r²SCAN", "program": "dft", "energy_above_hull_meV_per_atom": 26, "band_gap_eV": 0.79, "band_gap_with_spin_orbit_eV": 0.76, "magnetic_order": "none"}, "run_times": {"this_property": ["HSE06 single point (8 atoms, 64 k-points): 23 s on 16 vCPUs (Intel Xeon).", "HSE06 single point with band energies (8 atoms, 18 k-points, bands at 2 k-points): 8 s on 16 vCPUs (AMD EPYC).", "HSE06+SOC single point with band energies (8 atoms, 18 k-points, bands at 2 k-points): 77 s on 16 vCPUs (Intel Xeon).", "Together these used 29 vCPU-minutes."]}}